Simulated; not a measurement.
{"formula": "Mg2Si", "space_group": "Fm-3m", "property": "point defect", "of": {"defect": "interstitial Li"}, "method": {"name": "HSE06 supercell at one k-point, with the atoms relaxed from where r²SCAN left them after a search in PBEsol, and corrected for its size, with r²SCAN's changes of energy in a larger supercell of 108 atoms", "program": "VASP 6.6.1, with our DFT code for the band gap and the permittivities, and pydefect 0.10.1 for the correction", "known_error": "This sort of defect wasn't checked systematically, but donors' levels deeper than 0.1 eV were 0.3 eV from measured ones on average, and anion vacancies' 0.5 eV; those tests had no larger supercell and no relaxation in the hybrid."}, "notes": ["Charges from +1 to −1 were calculated, in a supercell of 48 atoms whose images lie 11.0 Å apart. There, at one mean-value k-point, away from Γ, VASP relaxed three defect structures with PBEsol, and then, with r²SCAN, the best at each charge that the defect held. A relaxation stops, often at its first step in the second functional, once it is predicted to gain under 4 meV more in the first or 8 meV in the second, and that gain is counted. One that runs out of steps may have up to 50 meV left. The size correction (after Kumagai and Oba) uses a static permittivity of 19.7.", "Only the nearest neighbours are listed, so longer bonds may be left out.", "A shallow level's depth isn't the hybrid's own, since the model takes its mass and permittivity from the study in r²SCAN."], "caution": "Some of these results are doubtful; see the notes after them.", "structure": {"cell": {"a": 6.338}, "sites": [["Mg", "8c", 0.25, 0.25, 0.25], ["Si", "4a", 0, 0, 0]], "relaxed_in": "r²SCAN", "starting_structure": "a measured one from the Crystallography Open Database"}, "values": {"host_band_gap_eV": 0.56, "stable_charges": [1, 0], "transition_levels": [{"charges": "+1/0", "above_valence_band_eV": 0.56, "below_conduction_band_eV": 0.0, "kind": "shallow donor"}]}, "ground_state": {"method": "r²SCAN", "program": "our DFT code", "energy_above_hull_meV_per_atom": 0, "magnetic_order": "none"}, "notes_on_the_results": {"notes": ["VASP then relaxed the perfect cell and two of the defect's structures in HSE06, on the same lattice. The perfect cell's atoms hardly moved. The valence-band top is the perfect cell's highest level, moved by r²SCAN's step from its k-point to the true top, and the gap of 0.6 eV is HSE06's by our DFT code.", "With r²SCAN, VASP also relaxed the states that are stable or nearly so in a larger supercell, of 108 atoms whose images lie 14.2 Å apart, and corrected them likewise. That changed their energies by −0.02 eV at +1. HSE06 wasn't run in that cell, and its energies at those charges are given the same changes.", "As the Fermi level rises through the gap, the defect's charge goes from +1 to 0. (+1/0) is shallow: no deeper state of its electron was found, and a hydrogen-like model with a calculated band mass of 0.28 free-electron masses binds it by under 0.01 eV. No negative state was found to be stable in the gap.", "Counting from the valence-band top, the study from r²SCAN's energies, in the same gap, has (+1/0) shallow, under 0.01 eV from the conduction-band bottom by a hydrogen-like model.", "At a charge of +1, it has 8 Mg at 2.83 Å and 6 Si at 3.11 to 3.14 Å.", "In HSE06 some of the charge is in a band at a charge of 0, so that state is left out.", "The defect's own relaxation in HSE06 gained 0.00 eV at +1.", "These further numbers aren't settled. A state at a charge of 0 isn't counted, since some of the charge is in a band. If it is counted, then by HSE06's own states, at +1 and 0, (+1/0) lies 0.21 eV inside the conduction band. The energy of so spread an electron depends on the cell. At its one k-point, the perfect crystal's lowest empty level lies 0.46 eV above the conduction-band bottom, and the electron gains up to 0.13 eV by exchange with itself.", "The remaining notes are on the crystal's structure and ground state.", "In r²SCAN, a gap as narrow as this crystal's is often half the real one, or less."]}, "run_times": {"this_property": ["Our DFT code, r²SCAN single point (3 atoms, 5×5×5 k-mesh): 4 s on 4 vCPUs (AMD EPYC).", "Our DFT code, HSE06 single point with band energies (3 atoms, 6×6×6 k-mesh, bands at 1 k-point): 7 s on 16 vCPUs (AMD EPYC).", "Our DFT code, r²SCAN single point with band energies (3 atoms, 7×7×7 k-mesh, bands at 4 k-points): 4 s on 4 vCPUs (AMD EPYC).", "Our DFT code, r²SCAN DFPT Γ-point phonons, permittivity and Born charges with their ground state (3 atoms, 6×6×6 k-mesh, 9×9×9 k-mesh for the density and further k-points of its own for the field's response): 16 s on 4 vCPUs (AMD EPYC).", "pydefect, finite-size charge corrections, 5 runs: 2 to 3 s each on 4 vCPUs (AMD EPYC), summing to 13 s.", "Its runs, timed or not, include those on the perfect crystal, and the semilocal search for the defect's structures."]}}